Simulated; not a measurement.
{"formula": "RhF3", "space_group": "R-3c", "property": "point defect", "of": {"defect": "O on F's site"}, "method": {"name": "r²SCAN supercell at one k-point, searched from several starting structures in PBEsol, corrected for its size, and set against HSE06's band edges", "program": "VASP 6.6.1, with our DFT code for the band edges and the permittivity, our DFT code for the search for higher spins, and pydefect 0.10.1 for the correction", "known_error": "Twenty-four acceptors' levels were 0.26 eV from measured ones on average, and mostly too deep; formation energies were 0.5 eV off for Schottky and Frenkel pairs, nearly all in halides, and a like calculation of neutral oxygen vacancies was 0.8 eV off."}, "notes": ["Charges from +1 to −1 were calculated, in a supercell of 64 atoms whose images lie 9.8 Å apart. There, at one mean-value k-point, away from Γ, VASP relaxed eight defect structures with PBEsol, and then, with r²SCAN, the best at each charge that the defect held. A relaxation stops, often at its first step in the second functional, once it is predicted to gain under 4 meV more in the first or 8 meV in the second, and that gain is counted. One that runs out of steps may have up to 50 meV left. The size correction (after Kumagai and Oba) uses a static permittivity of 6.4 to 7.3 by axis.", "Only the nearest neighbours are listed, so longer bonds may be left out. In such a compound of Rh, HSE06's gap may be too wide as well as too narrow, and the levels' depths err with it. The edges' error also passes into the formation energies of charged states, and of those with a shallow or localised carrier.", "The remaining notes are on the crystal's structure and ground state.", "In our tests on compounds of Rh, Ir, Pd, Pt or Au with oxygen or a halogen, the gap in r²SCAN was typically 30 to 50% narrower than HSE06's, which may itself be too wide."], "caution": "Some of these results are doubtful; see the notes after them.", "structure": {"cell": {"a": 4.884, "c": 13.603}, "sites": [["Rh", "6b", 0, 0, 0], ["F", "18e", 0.3344, 0, 0.25]], "relaxed_in": "r²SCAN", "starting_structure": "a measured one from the Crystallography Open Database"}, "values": {"host_band_gap_eV": 3.15, "stable_charges": null, "transition_levels": [{"charges": "+1/0", "above_valence_band_eV": null, "below_conduction_band_eV": null}, {"charges": "0/-1", "above_valence_band_eV": 2.59, "below_conduction_band_eV": 0.56}], "formation_energy_with_fermi_level_at_valence_band_top_eV": {"+1": null, "0": 0.39, "-1": 2.97}, "formation_energy_with_fermi_level_in_mid_gap_eV": 0.39, "growth_for_these_energies": {"favours_the_defect": "most", "chemical_potentials_from_elements_at_0_K_eV": {"O": -1.1, "F": -2.16}, "in_equilibrium_with": ["O₂ gas at 1000 K and 1 bar", "solid Rh₂O₂F₃ (structure by analogy)"]}, "unpaired_electrons": {"+1": null, "0": 1, "-1": null}, "capture_of_a_carrier": {"charge_before": -1, "captures": "hole", "zero_phonon_line_eV": 2.59, "relaxation_energy_eV": 0.13, "mean_phonon_energy_meV": null, "huang_rhys_factor": null, "classical_barrier_to_nonradiative_capture_eV": null, "emission_peak_if_radiative_eV": 2.46, "emission_width_at_300_K_eV": 0.19}}, "ground_state": {"method": "r²SCAN", "program": "our DFT code", "energy_above_hull_meV_per_atom": 0, "magnetic_order": "none"}, "notes_on_the_results": {"notes": ["Aligned by the mean electrostatic potential, HSE06's valence-band top lies 1.29 eV below r²SCAN's, and its conduction-band bottom 0.55 eV above r²SCAN's, whose gap is 1.31 eV with the supercell's settings. Unless it is said below, a deep level stays put while those edges move, so its depth changes by that edge's shift.", "At a charge of −1, it has 2 Rh at 1.89 Å, where F had 2 Rh at 1.98 Å. At a charge of 0, with one unpaired electron and 94% of the atoms' spin on one O and two Rh, it has 2 Rh at 1.86 Å, where F had 2 Rh at 1.98 Å. At a charge of +1, it has 2 Rh at 1.84 Å, where F had 2 Rh at 1.98 Å.", "Where a closed shell's last filled and first empty orbitals lay close in energy and were at least partly localised, our DFT code relaxed it in r²SCAN both without spin and as a triplet. For the charge of +1, where they lay 0.05 eV apart, the triplet puts a hole into the valence band, and so isn't counted as a state of the defect; its total energy is 0.12 eV lower than the closed shell's. With the true, wider gap the defect might hold such a triplet, so the spin at +1 is unsure in r²SCAN. For the charge of −1, where they lay 0.17 eV apart, the triplet was then relaxed in VASP too, and there it lies 0.08 eV higher than the closed shell. So the spin at −1 is unsure in r²SCAN. No state with opposed spins and no net moment was sought.", "At a charge of −1 the defect can capture a hole from the valence-band top, which frees 2.59 eV. The atoms then move, by 0.6 amu^½ Å in mass-weighted distance, and give 0.13 eV to phonons, so the emission peaks at 2.46 eV. Of that relaxation, 0.06 eV is the correction for the cell's size, mostly for the ions' polarisation beyond it. The motion and its forces are only those within the cell. They relax too little within the cell for the phonons' energy to be told from noise, but by a classical estimate the band is 0.19 eV wide at half its height at 300 K. As it came, that energy is 59 meV, for a Huang–Rhys factor of 2.2, which is only for information. The two states' parabolas cross 11.6 eV up, which is the classical barrier to capture without light. Any error in HSE06's gap passes into these energies. With so little relaxation the barrier can't be told from noise either. In our tests in GaN, this method's emission peaks were 0.15 to 0.9 eV too low.", "Not every starting structure settled in the search for a distortion that traps a hole at a charge of −1, so a lower state at a charge of 0 may have been missed.", "This method gives each carrier all of its band edge's move from r²SCAN to HSE06, or none of it, though a carrier may really take a part. Carriers that several atoms near the defect share are given none, which may leave the calculated state too low at a charge of +1. So the energy at a charge of +1 turns on that, and isn't settled. That leaves the list of stable charges and the level (+1/0) unsettled.", "These numbers aren't settled, and are only for information. Counted from the valence-band top, the runs put the level (+1/0) at 0.82 eV.", "F₂ and O₂ are taken as no richer than at 1000 K and 1 bar, and all else is at 0 K. With the Fermi level less than 0.17 eV below the conduction-band bottom its energy is below zero, so it would form until it had pushed the Fermi level back.", "With two or more holes, this defect may have a lower structure than the search found, since the atoms around it can then bond or move in more ways than were tried. So the values that this is likeliest to change aren't given, and the others are for the structures that were found."]}, "run_times": {"this_property": ["Our DFT code, r²SCAN single point (8 atoms, 100 k-points): 7 s on 4 vCPUs (AMD EPYC).", "Our DFT code, HSE06 single point with band energies (8 atoms, 196 k-points, bands at 3 k-points): 42 s on 16 vCPUs (AMD EPYC).", "Our DFT code, r²SCAN single point with band energies (8 atoms, 6×6×6 k-mesh, bands at 4 k-points): 7 s on 4 vCPUs (AMD EPYC).", "Our DFT code, r²SCAN DFPT Γ-point phonons, permittivity and Born charges with their ground state (8 atoms, 196 k-points, further k-points of its own for the field's response): 19 s on 16 vCPUs (AMD EPYC).", "pydefect, finite-size charge corrections, 12 runs: 2 to 3 s each on 4 vCPUs, summing to 27 s.", "Our DFT code, r²SCAN relaxation of a supercell's atoms, to compare its spins, 4 runs (64 atoms, 1 k-point): from 78 s (2 steps) to 24 min (spin-polarised, 6 steps) on 4 vCPUs (Intel Xeon), summing to 32 min.", "Its runs, timed or not, include those on the perfect crystal, and any on an element, but not those behind its hull of competing phases."]}}